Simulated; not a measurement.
{"formula": "Ag2SnTe2Se", "space_group": "Cmc2_1", "property": "Bader charges", "method": {"name": "r²SCAN+rVV10, with Bader's analysis of the density", "program": "our DFT code", "known_error": "In our tests on over 100 crystals, our DFT code's and VASP's mean charges of an element differed by 0.01 e in the median, and by about 0.3 e at most, in perchlorates, where our DFT code's match a calculation with all the electrons."}, "notes": ["A Bader charge is not an oxidation state: in a salt it's usually smaller, and in an alloy it also counts how the atoms share the space.", "Our own script averages the atoms' charges, and gives any maximum of the density on a bond between two like atoms of a non-metal or metalloid to those atoms.", "The values leave out spin–orbit coupling.", "The remaining notes are on the crystal's structure and ground state.", "The ground state's two gaps alone don't show whether spin–orbit coupling has inverted the bands.", "r²SCAN+rVV10 puts Cu's and Ag's filled d levels too high, so such a compound's gap is typically 0.6 to 1.1 eV too narrow, and can close."], "structure": {"cell": {"a": 13.449, "b": 7.629, "c": 7.246}, "sites": [["Ag", "8b", 0.1559, 0.1683, 0], ["Sn", "4a", 0, 0.3402, 0.494], ["Te", "8b", 0.1681, 0.1746, 0.379], ["Se", "4a", 0, 0.3385, 0.8631]], "relaxed_in": "r²SCAN+rVV10", "starting_structure": "a calculated one from the Alexandria database"}, "values": {"mean_charges_e": {"Ag": 0.19, "Sn": 0.98, "Te": -0.35, "Se": -0.67}, "mean_basin_volumes_Å3": {"Ag": 24.9, "Sn": 24.8, "Te": 39.4, "Se": 32.4}}, "ground_state": {"method": "r²SCAN+rVV10", "program": "our DFT code", "energy_above_hull_meV_per_atom": 58, "magnetic_order": "none"}, "run_times": {"this_property": ["Our DFT code, r²SCAN+rVV10 single point with Bader charges (12 atoms, 5×5×5 k-mesh): 41 s on 4 vCPUs (AMD EPYC)."]}}